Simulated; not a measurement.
{"formula": "Ca2Pd4GeSi3", "space_group": "P-4m2", "property": "electric field gradients and quadrupole couplings", "method": {"name": "r²SCAN", "program": "our DFT code", "known_error": "In our tests on 74 crystals, 83 quadrupole couplings of various elements lay typically 10% from the measured ones, and within 25% four times in five, though small ones can be far off."}, "notes": ["The gradients are for atoms at rest. Vzz is the tensor's principal value of largest size. A coupling is the size of eQVzz/h, for the isotope's tabulated quadrupole moment Q (Stone, IAEA, INDC(NDS)-0833, 2021). A site's number counts its element's sites in the structure's order."], "caution": "Some of these results are doubtful; see the notes after them.", "structure": {"cell": {"a": 4.195, "c": 10.101}, "sites": [["Ca", "2g", 0, 0.5, 0.2519], ["Pd", "1a", 0, 0, 0], ["Pd", "1b", 0.5, 0.5, 0], ["Pd", "2g", 0, 0.5, 0.6355], ["Ge", "1c", 0.5, 0.5, 0.5], ["Si", "1d", 0, 0, 0.5], ["Si", "2g", 0, 0.5, 0.8748]], "relaxed_in": "r²SCAN", "starting_structure": "a calculated one from the Alexandria database"}, "values": {"sites": {"Ca": {"Vzz_1e21_V_per_m2": 1.02, "asymmetry": 0.17, "Vzz_axis": "along c", "isotope": "43Ca", "quadrupole_coupling_size_MHz": 1.0, "highest_NQR_line_MHz": 0.214}, "Pd1": {"Vzz_1e21_V_per_m2": 3.86, "asymmetry": 0.0, "isotope": "105Pd", "quadrupole_coupling_size_MHz": 61.6, "highest_NQR_line_MHz": 18.5}, "Pd2": {"Vzz_1e21_V_per_m2": 3.88, "asymmetry": 0.0, "isotope": "105Pd", "quadrupole_coupling_size_MHz": 61.9, "highest_NQR_line_MHz": 18.6}, "Pd3": {"Vzz_1e21_V_per_m2": -2.4, "asymmetry": 0.04, "isotope": "105Pd", "quadrupole_coupling_size_MHz": 38.3, "highest_NQR_line_MHz": 11.5}, "Ge": {"Vzz_1e21_V_per_m2": -10.0, "asymmetry": 0.0, "isotope": "73Ge", "quadrupole_coupling_size_MHz": 47.6, "highest_NQR_line_MHz": 7.93}, "Si1": {"Vzz_1e21_V_per_m2": -3.85, "asymmetry": 0.0}, "Si2": {"Vzz_1e21_V_per_m2": -0.7, "asymmetry": 0.02}}}, "ground_state": {"method": "r²SCAN", "program": "our DFT code", "energy_above_hull_meV_per_atom": 51, "magnetic_order": "none"}, "notes_on_the_results": {"notes": ["The gradient at Pd1, Pd2 and Pd3 is what is left of large parts that cancel. In our repeats of gradients over 0.3 × 10²¹ V/m² that passed our other checks, our DFT code's and VASP's sizes differed by over a quarter at 3 of 36 sites of Pd and 12 of 55 of Pt.", "At Pd1, Pd2, Pd3, Ge, Si1 and Si2, a coarser mesh of k-points may change the gradient by up to a quarter, or by 0.04 × 10²¹ V/m² where it is small."]}, "run_times": {"this_property": ["Our DFT code, r²SCAN single point with electric field gradients (10 atoms, 2,250 k-points): 29 s on 16 vCPUs (AMD EPYC).", "Our DFT code, r²SCAN single point with electric field gradients (10 atoms, 1,024 k-points): 49 s on 4 vCPUs (AMD EPYC).", "Together these used 11 vCPU-minutes."]}}